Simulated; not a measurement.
{"material": "amorphous SiO₂/largely crystalline HfO₂ with an oxide layer of 75% Sr and 25% Zr", "family": "dipole layers between amorphous silica and largely crystalline hafnia", "design": {"dopant": "Sr", "codopant": "Zr", "share": 25}, "added_cations_1e14_per_cm2": {"Sr": 5.44, "Zr": 1.81}, "method": "Learned potentials made this structure. NEP89 quenched the two films, and PET-MAD relaxed them, and then, with every mass set to 25 u, melted the middle of the stack at 5000 K, held it at 3200 K for 4.5 ps, cooled it to 1400 K in 9 ps and then to 100 K, and relaxed it. r²SCAN at 500 eV (PAW, Γ point, dipole correction) then relaxed it for up to 12 steps, towards 0.12 eV/Å. Atoms tagged 0 stayed where the potentials put them, and those tagged 2 moved as one body. The undoped stacks' and crystalline oxides' values were calculated beforehand in the DFT code, with the same PAW files. A threshold shift is the vacuum step of a blank, which is the same stack with a layer of HfO₂, less this stack's.", "check_against_measurements": "This method missed its check: for six elements, differences between mean shifts were 0.32 V off, where 0.25 was allowed and predicting no change gives 0.44. That supports a large change's direction, and not its size. The other quantities are unchecked. Measured with Sr alone, in other stacks: the most negative of five caps of unknown dose (Kirsch et al., Applied Physics Letters, 2008), whose shifts were 0.25 to 0.6 V in size (Sivasubramani et al., VLSI Symposium 2007). No measured shift was compared for Zr.", "limits": "There is no silicon channel, gate metal or fixed charge, and the layer was put at the interface by hand. The potentials have no explicit long-range electrostatics. PET-MAD's energies favour large dipoles more than r²SCAN's do, so it probably exaggerates differences between layers. The slab's free faces can set its gap. The melt's height is fixed by an assumed volume for each oxide, which the added thickness mostly repeats.", "note": "This is one small glass. Its step scatters from glass to glass by 0.6 to 1.2 V, depending on the layer, so only the mean of many is a prediction. A state's shares are as the DFT code divides it among the atoms, and another division would give other shares.", "zero_of_the_shifts": "The blank only adds HfO₂ to HfO₂, which should shift nothing, yet its vacuum step lies 0.26 ± 0.05 V from that of the stack with no layer, for an unknown cause. So the zero of these shifts is unsure by about that much, and those from the blank were mostly more negative than the measured ones.", "threshold_shift_of_all_cells_V": {"mean": -1.057, "standard_error": 0.075, "cells": 128, "mean_from_the_stack_with_no_layer": -0.793}, "r2SCAN": {"vacuum_step_hafnia_less_silica_eV": -0.182, "slab_gap_eV": 4.199, "highest_filled_state_shares": {"O": 0.95, "Si": 0.0, "Hf": 0.03, "Sr": 0.02, "Zr": 0.01}, "lowest_empty_state_shares": {"O": 0.61, "Si": 0.16, "Hf": 0.05, "Sr": 0.08, "Zr": 0.09}, "threshold_shift_V": -1.64, "largest_force_left_eV_per_angstrom": 0.113, "dopants": {"Sr": {"effective_coordination_number": 5.04, "oxygen_bond_angstrom": 2.519, "share_of_its_oxygens_on_Si": 0.41, "share_of_its_oxygens_on_Hf": 0.45}, "Zr": {"effective_coordination_number": 4.99, "oxygen_bond_angstrom": 2.055, "share_of_its_oxygens_on_Si": 0.4, "share_of_its_oxygens_on_Hf": 0.3}}, "Si_O_Si_bridges": 44, "oxygens_on_one_Si": 8, "O_O_bonds": 0}, "structure_from_the_learned_potentials": {"cell_angstrom": [10.5, 10.5, 29.0], "elements": "O O Si O O O O O O Si Si Si Si O O Si O Si O O O Si Si O O Si O O Si O O O O Si O Si Si O O Si O O O O O O O O Si O O O Si O O O O Si Si Si Si O Si Si O O O O O Si O O Hf O O Hf O Hf Hf O O O Hf Hf O O Hf O Hf O Hf O O O Hf O Hf O O O O O Hf O O O O O O O O O O O O O O O O Hf O O Hf Hf O O O Hf O O Hf Hf O O O Hf O O Hf Hf O Hf Hf Hf Sr Sr O O O O O O Sr O Sr Sr O Zr O Zr O Sr", "tags": "110010010100100011101110111010101001111001101001011001010110000100111010212121212121211122222212111112212222111211112111111211222211222212212122111111111111111111", "positions_angstrom": [[10.34, 2.978, 12.801], [4.387, 8.938, 9.758], [0.344, 5.976, 6.15], [9.718, 9.804, 5.339], [3.51, 4.432, 13.32], [4.152, 6.838, 7.837], [7.251, 0.693, 5.223], [9.544, 4.547, 10.739], [0.529, 8.757, 7.458], [3.379, 10.209, 10.069], [0.458, 9.596, 8.83], [3.5, 6.407, 6.41], [6.635, 4.975, 13.028], [6.832, 5.11, 6.7], [0.654, 3.058, 7.882], [5.507, 4.121, 6.569], [7.108, 10.432, 9.666], [9.916, 8.257, 11.202], [7.898, 5.681, 9.067], [6.113, 8.684, 7.843], [0.78, 2.527, 10.471], [4.923, 2.616, 9.461], [8.357, 5.634, 10.614], [4.323, 5.068, 5.953], [0.81, 7.434, 11.204], [1.456, 6.376, 12.254], [1.438, 4.864, 11.599], [5.189, 3.599, 8.077], [0.111, 2.055, 9.07], [5.562, 2.706, 5.697], [7.11, 5.158, 11.497], [8.28, 10.356, 7.426], [3.373, 10.306, 11.686], [6.818, 10.139, 8.11], [4.544, 0.043, 5.307], [3.021, 0.456, 13.124], [4.307, 3.327, 12.407], [3.555, 6.489, 15.06], [9.798, 9.066, 9.788], [5.759, 1.071, 5.86], [3.595, 9.379, 7.457], [5.505, 6.157, 13.289], [6.448, 2.365, 9.969], [9.48, 6.137, 7.08], [1.904, 9.621, 9.67], [8.721, 3.647, 7.431], [3.735, 7.748, 5.448], [3.031, 6.802, 12.439], [0.486, 8.895, 5.823], [9.02, 1.877, 9.394], [8.749, 7.104, 11.227], [1.92, 6.02, 6.628], [4.563, 8.34, 8.261], [8.1, 1.2, 11.742], [1.916, 9.595, 5.379], [3.997, 1.19, 9.478], [0.292, 7.362, 5.254], [3.906, 6.031, 13.566], [7.699, 1.364, 10.199], [8.717, 0.44, 5.955], [3.476, 9.358, 5.829], [0.119, 4.393, 5.672], [10.071, 3.192, 6.666], [0.272, 3.762, 11.467], [9.642, 1.796, 5.953], [0.574, 0.648, 8.454], [0.687, 6.344, 13.652], [1.428, 0.596, 13.399], [5.855, 3.496, 12.982], [8.234, 5.179, 7.567], [9.768, 9.3, 12.413], [5.866, 0.78, 7.456], [6.655, 5.874, 22.25], [10.142, 1.237, 16.465], [4.906, 6.987, 21.959], [6.626, 6.709, 18.536], [6.654, 4.501, 23.722], [4.927, 4.13, 19.657], [1.408, 3.21, 23.35], [6.633, 8.257, 19.918], [3.157, 4.501, 23.721], [7.116, 9.31, 15.004], [8.406, 8.46, 23.346], [3.204, 1.601, 18.587], [1.409, 9.715, 21.763], [10.184, 0.309, 20.052], [8.398, 4.121, 19.609], [10.024, 5.824, 16.348], [3.155, 5.874, 22.248], [3.155, 9.751, 23.722], [10.156, 0.627, 22.246], [10.156, 4.503, 23.723], [3.156, 2.06, 23.777], [6.656, 7.31, 23.775], [1.422, 9.373, 19.634], [1.407, 4.465, 21.766], [10.24, 6.834, 18.03], [10.147, 5.613, 19.746], [4.877, 5.519, 18.185], [1.517, 2.758, 18.054], [4.954, 7.987, 17.953], [8.404, 4.465, 21.767], [8.406, 3.21, 23.35], [8.277, 0.038, 18.113], [10.156, 2.062, 23.774], [3.155, 7.31, 23.773], [4.906, 1.739, 21.96], [10.156, 7.313, 23.774], [8.818, 0.973, 14.29], [1.541, 7.992, 17.911], [6.641, 5.572, 20.178], [8.404, 9.715, 21.762], [6.596, 0.318, 20.052], [10.215, 8.309, 19.721], [4.803, 0.224, 18.06], [3.215, 0.343, 20.158], [8.405, 6.99, 21.959], [3.132, 5.623, 20.138], [6.64, 3.042, 19.818], [6.586, 1.555, 18.27], [3.196, 8.308, 19.876], [3.157, 3.076, 19.983], [10.292, 1.582, 18.423], [6.656, 0.624, 22.25], [10.239, 3.11, 19.876], [4.837, 2.735, 18.084], [10.155, 9.753, 23.716], [1.407, 8.46, 23.346], [4.906, 9.712, 21.765], [1.407, 1.742, 21.959], [8.421, 9.284, 19.661], [1.426, 4.224, 19.587], [4.907, 4.463, 21.764], [6.657, 2.06, 23.776], [6.656, 9.751, 23.721], [4.906, 8.458, 23.348], [1.732, 5.466, 17.972], [8.406, 1.741, 21.958], [3.156, 0.624, 22.25], [3.228, 6.806, 18.505], [1.406, 6.99, 21.958], [4.954, 9.45, 19.628], [10.155, 5.875, 22.25], [4.907, 3.209, 23.348], [6.371, 0.976, 13.837], [1.391, 9.993, 15.831], [8.486, 2.604, 18.207], [3.709, 10.212, 14.382], [9.867, 8.896, 15.957], [7.739, 5.055, 14.152], [8.349, 7.764, 18.109], [3.852, 1.899, 13.007], [8.499, 3.631, 15.973], [6.933, 1.51, 16.26], [4.978, 8.531, 15.536], [9.052, 7.239, 14.434], [1.605, 0.23, 18.145], [8.518, 10.344, 16.051], [7.873, 5.175, 17.969], [9.912, 0.921, 12.775], [4.266, 3.432, 10.778], [1.583, 5.003, 15.503]]}, "structure_after_r2SCAN": {"cell_angstrom": [10.5, 10.5, 29.0], "elements": "O O Si O O O O O O Si Si Si Si O O Si O Si O O O Si Si O O Si O O Si O O O O Si O Si Si O O Si O O O O O O O O Si O O O Si O O O O Si Si Si Si O Si Si O O O O O Si O O Hf O O Hf O Hf Hf O O O Hf Hf O O Hf O Hf O Hf O O O Hf O Hf O O O O O Hf O O O O O O O O O O O O O O O O Hf O O Hf Hf O O O Hf O O Hf Hf O O O Hf O O Hf Hf O Hf Hf Hf Sr Sr O O O O O O Sr O Sr Sr O Zr O Zr O Sr", "tags": "110010010100100011101110111010101001111001101001011001010110000100111010212121212121211122222212111112212222111211112111111211222211222212212122111111111111111111", "positions_angstrom": [[10.517, 3.026, 12.881], [4.384, 8.922, 9.752], [0.344, 5.976, 6.15], [9.718, 9.804, 5.339], [3.455, 4.402, 13.254], [4.152, 6.838, 7.837], [7.251, 0.693, 5.223], [9.494, 4.5, 10.834], [0.529, 8.757, 7.458], [3.385, 10.205, 10.032], [0.458, 9.596, 8.83], [3.5, 6.407, 6.41], [6.581, 4.842, 12.987], [6.832, 5.11, 6.7], [0.654, 3.058, 7.882], [5.507, 4.121, 6.569], [7.105, 10.445, 9.662], [9.939, 8.253, 11.177], [7.933, 5.665, 9.077], [6.113, 8.684, 7.843], [0.677, 2.464, 10.503], [4.903, 2.603, 9.437], [8.344, 5.62, 10.64], [4.323, 5.068, 5.953], [0.852, 7.455, 11.16], [1.511, 6.344, 12.142], [1.475, 4.864, 11.402], [5.189, 3.599, 8.077], [0.079, 2.048, 9.051], [5.562, 2.706, 5.697], [7.053, 5.186, 11.477], [8.28, 10.356, 7.426], [3.436, 10.308, 11.634], [6.818, 10.139, 8.11], [4.544, 0.043, 5.307], [3.039, 0.397, 13.084], [4.23, 3.277, 12.35], [3.485, 6.423, 15.051], [9.788, 9.027, 9.745], [5.759, 1.071, 5.86], [3.595, 9.379, 7.457], [5.495, 6.034, 13.346], [6.424, 2.365, 9.962], [9.48, 6.137, 7.08], [1.903, 9.621, 9.663], [8.721, 3.647, 7.431], [3.735, 7.748, 5.448], [3.077, 6.78, 12.393], [0.486, 8.895, 5.823], [8.977, 1.889, 9.263], [8.794, 7.074, 11.251], [1.92, 6.02, 6.628], [4.563, 8.34, 8.261], [8.194, 1.274, 11.657], [1.916, 9.595, 5.379], [3.991, 1.172, 9.416], [0.292, 7.362, 5.254], [3.887, 5.99, 13.566], [7.706, 1.394, 10.147], [8.717, 0.44, 5.955], [3.476, 9.358, 5.829], [0.119, 4.393, 5.672], [10.071, 3.192, 6.666], [0.294, 3.767, 11.481], [9.642, 1.796, 5.953], [0.574, 0.648, 8.454], [0.733, 6.206, 13.521], [1.449, 0.465, 13.333], [5.786, 3.393, 12.865], [8.234, 5.179, 7.567], [9.806, 9.355, 12.323], [5.866, 0.78, 7.456], [6.791, 5.252, 21.943], [10.314, 0.73, 16.188], [5.042, 6.365, 21.652], [6.764, 6.118, 18.249], [6.79, 3.878, 23.415], [5.047, 3.55, 19.352], [1.544, 2.588, 23.043], [6.78, 7.654, 19.638], [3.293, 3.879, 23.414], [7.199, 9.06, 14.629], [8.543, 7.838, 23.039], [3.337, 1.02, 18.302], [1.545, 9.093, 21.456], [10.291, -0.296, 19.716], [8.528, 3.506, 19.333], [10.086, 5.348, 16.09], [3.291, 5.252, 21.94], [3.292, 9.128, 23.415], [10.292, 0.005, 21.939], [10.292, 3.881, 23.416], [3.293, 1.438, 23.469], [6.793, 6.688, 23.468], [1.56, 8.778, 19.324], [1.544, 3.842, 21.459], [10.399, 6.235, 17.828], [10.274, 5.009, 19.515], [5.01, 4.929, 17.859], [1.685, 2.196, 17.766], [5.122, 7.407, 17.695], [8.541, 3.843, 21.46], [8.543, 2.588, 23.042], [8.271, -0.585, 17.758], [10.292, 1.44, 23.467], [3.292, 6.687, 23.465], [5.042, 1.116, 21.652], [10.292, 6.691, 23.467], [8.815, 0.98, 14.155], [1.648, 7.438, 17.61], [6.768, 4.969, 19.875], [8.541, 9.092, 21.455], [6.714, -0.286, 19.762], [10.351, 7.714, 19.435], [4.93, -0.397, 17.728], [3.353, -0.27, 19.846], [8.542, 6.367, 21.651], [3.281, 5.027, 19.8], [6.761, 2.448, 19.543], [6.721, 0.991, 18.023], [3.328, 7.698, 19.543], [3.288, 2.47, 19.713], [10.481, 1.026, 18.135], [6.792, 0.002, 21.942], [10.398, 2.517, 19.59], [4.954, 2.149, 17.815], [10.292, 9.131, 23.408], [1.544, 7.838, 23.039], [5.042, 9.09, 21.458], [1.544, 1.119, 21.652], [8.545, 8.695, 19.333], [1.577, 3.635, 19.303], [5.043, 3.84, 21.457], [6.793, 1.438, 23.468], [6.793, 9.129, 23.414], [5.043, 7.836, 23.041], [1.805, 4.909, 17.688], [8.542, 1.119, 21.651], [3.292, 0.002, 21.943], [3.366, 6.226, 18.147], [1.542, 6.368, 21.65], [5.096, 8.838, 19.339], [10.291, 5.253, 21.943], [5.043, 2.587, 23.041], [6.392, 0.752, 13.632], [1.491, 9.361, 15.542], [8.631, 1.985, 17.948], [3.786, 10.118, 14.273], [9.884, 8.528, 15.627], [7.704, 4.762, 14.082], [8.493, 7.157, 17.83], [3.738, 1.89, 12.993], [8.589, 3.166, 15.713], [6.955, 1.077, 16.021], [5.112, 8.515, 15.55], [9.027, 6.838, 14.312], [1.741, -0.346, 17.845], [8.612, 10.013, 15.724], [7.988, 4.554, 17.7], [9.992, 0.931, 12.71], [4.189, 3.396, 10.722], [1.582, 4.556, 15.179]]}, "run_times": ["melt and quench of 2 cells with the learned potential PET-MAD, 64 runs (162 atoms): 3,407 to 6,170 s each on 4 vCPUs (AMD EPYC).", "r²SCAN relaxation, 128 runs (162 atoms): 111 to 1,262 s each on 16 vCPUs (AMD EPYC, Intel Xeon).", "HSE06 single point, 4 runs (162 atoms): 439 to 702 s each on 16 vCPUs (AMD EPYC)."]}